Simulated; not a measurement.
{"formula": "MnTe2", "space_group": "Pnnm", "property": "surface energy and work function", "of": {"face": "(0 1 0)", "termination": "Te, with Mn at 0.85 Å beneath it as cut"}, "method": {"name": "r²SCAN on a slab", "program": "dft", "known_error": "In our r²SCAN tests on four faces of Fe and Ni, work functions were 0.25 to 1.0 eV too low, and Fe's mean surface energy matched measurement; other magnets' are untested."}, "notes": ["The slab was started in the crystal's magnetic order, and no other was tried at the face.", "The surface stress is rough: in our test on one face of a metal, it went from 0.8 to 1.9 N/m with the mesh and the thickness.", "The moments are sizes, for each element's outermost atoms, however deep those lie. Each is within a sphere whose radius is about 0.4 of its atom's shortest bond, so a change in that bond at the face changes the value by that alone.", "The cut breaks 8.1 Mn–Te (2.86 Å) bonds per nm², for the two new faces together.", "The slab is bare and stoichiometric. A learned potential (PET-OMat) chose its cut and starting positions, from which r²SCAN relaxed it. A reconstruction may have been missed, and no other thickness was tried.", "The values leave out spin–orbit coupling.", "The remaining notes are on the crystal's structure and ground state.", "r²SCAN can give a metal moments that are too large, or that the real one lacks, and can choose the wrong order.", "r²SCAN's large moments on Mn made several metals' volumes over 5% too large in our tests."], "caution": "Some of these results are doubtful; see the notes after them.", "structure": {"cell": {"a": 5.733, "b": 6.959, "c": 4.289}, "sites": [["Mn", "2a", 0, 0, 0], ["Te", "4g", 0.1937, 0.3786, 0]], "relaxed_in": "r²SCAN", "starting_structure": "a calculated one from the Materials Cloud three-dimensional crystals database, as copied in the data set Massive Atomic Diversity", "slab": {"atoms": 12, "thickness_A": 13.9, "surface_cell": {"a": 4.29, "b": 5.73, "gamma": 90.0}}}, "values": {"surface_energy_J_per_m2": 0.33, "work_function_eV": 4.41, "tensile_surface_stress_averaged_over_directions_N_per_m": 0.4, "outer_atoms_move_out_from_slab_middle_A": {"Te": 0.05}, "moment_within_spheres_of_topmost_atoms_μB": {"Mn": 4.34}, "their_moment_within_spheres_in_the_crystal_μB": {"Mn": 4.34}}, "ground_state": {"method": "r²SCAN", "program": "dft", "energy_above_hull_meV_per_atom": 26, "magnetic_order": "antiferromagnetic"}, "notes_on_the_results": {"notes": ["The atoms of so soft a crystal can stay where the learned potential left them, with forces under the limit, so the outer atoms' moves are unsure.", "The remaining notes are on the crystal's structure and ground state.", "The crystal lies 26 meV per atom above another structure of this formula, a measured one (COD 1011352) in space group Pa-3."]}, "run_times": {"this_property": ["The learned potential PET-OMat, first guess at the structure, which DFT may not use (6 atoms): 7 s on 4 vCPUs (Intel Xeon).", "The learned potential PET-OMat, screening and relaxations of candidate slabs, 4 runs (at most 96 atoms): from 23 s (1 face) to 3.1 min (13 faces) on 16 vCPUs, summing to 4.3 min.", "r²SCAN relaxation in a fixed cell, 3 runs (spin-polarised, cell with vacuum): from 60 s (12 atoms, 63 k-points, 6 steps) to 1.7 min (12 atoms, 54 k-points, 9 steps) on 16 vCPUs (AMD EPYC), summing to 4.0 min.", "r²SCAN single point, 6 runs (spin-polarised): from 22 s (6 atoms, 1,170 k-points) to 56 s (12 atoms, 130 k-points, cell with vacuum) on 16 vCPUs (AMD EPYC), summing to 3.9 min.", "Together these used 3.3 vCPU-hours.", "These runs were for 3 cuts of its faces together."]}}